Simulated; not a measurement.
{"material": "Pm-3m BaMoO₃(100) on Cmmm BiTi₈O₇(010)", "family": "joints between two conductors", "design": {"substrate": "BiTi8O7", "film": "BaMoO3", "fit": 1}, "method": "One abrupt interface between two stoichiometric slabs in vacuum, at 0 K, with the film strained to the substrate. Indices are on the axes of each space group's standard setting. Each crystal was relaxed beforehand in r²SCAN+rVV10 in VASP. The learned potential PET-MAD ranked its faces and endings, and with D3 chose the arrangement, and but for magnetic metals and some other magnets set the film's thinning and inner displacements and each slab's far face, which DFT holds as they are. r²SCAN+rVV10 in our DFT code (PAW, 480 eV, dipole correction) relaxed up to 6 Å on each side of the interface, and the same atoms of each slab alone, for up to three pairs of endings. The values are those of the pair with the highest work of separation less the cost of its two cuts, which is the potential's less what the bare slabs gain in DFT.", "check_against_measurements": {"summary": "The works were compared with published values for 30 pairs. The 6 pairs of solid elements, whose values rest on estimated surface energies, were 0.27 J/m² off (root mean square), but the 24 of a metal on a carbide, nitride or boride, mostly measured as liquid drops and then raised by 28% (the median by which the solid metals' calculated surface energies exceed their liquids' measured surface tensions), were 1.3 J/m² too high on average, and their differences hardly beat predicting none (1.15 against 1.26 J/m²). The work functions of 41 faces, nearly all of elements, were 0.31 eV off, and 0.11 eV too low on average. Works between other compounds, and the distance, are unchecked. About a fifth of the library was added after this comparison: most of its magnets, ordered alloys and semimetals, every crystal of over 24 atoms, and those with Pr, Nd or a noble gas.", "properties": {"work of separation": {"bar": "missed, with an error in a change of 1.18 J/m², against a bar of 0.45 and 1.44 for predicting no change", "least_change_taken_as_resolved": "1.45 J/m²"}, "contact potential": {"bar": "missed, with an error in a change of 0.41 eV, against a bar of 0.30 and 0.82 for predicting no change", "least_change_taken_as_resolved": "0.45 eV"}}}, "warnings": ["Nothing tests how far the two crystals would react in time, or whether this interface could be grown. Other faces, endings or oxygen contents can give very different values."], "caution": "Some of these results are doubtful; see the notes after them.", "substrate": {"formula": "BiTi8O7", "space_group": "Cmmm", "lattice_lengths_A": [7.797, 16.784, 3.012], "face": "(010)", "cells_in_the_ending": 1, "outer_planes_before_relaxing": "BiTi₂O, O₂ at 2.0 Å, Ti₂O at 2.9 Å", "on_the_relaxed_bare_face": "each element's outermost atom lies at a depth of 0.0 Å for Bi, 0.1 Å for O and 0.4 Å for Ti", "bare_work_function_eV": 3.19}, "film": {"formula": "BaMoO3", "space_group": "Pm-3m", "lattice_lengths_A": [4.03, 4.03, 4.03], "face": "(100)", "cells_in_the_ending": 1, "outer_planes_before_relaxing": "MoO₂, BaO at 2.0 Å", "on_the_relaxed_bare_face": "each element's outermost atom lies at a depth of 0.0 Å for O, 0.1 Å for Mo and 2.0 Å for Ba", "note": "The lattice lengths are the unstrained crystal's, and the bare levels the strained film's.", "bare_work_function_eV": 3.13}, "fit": "6 cells of BaMoO₃(100) on 4 of BiTi₈O₇(010), with [010] along [100], in 93.9 Å² and 218 atoms; the film is strained by −0.3% and −3.3% in the plane and +1.6% along its normal", "values": {"work_of_separation_J_per_m2": 1.73, "shortest_distance_across_A": 1.95, "contact_potential_eV": -0.07}, "standard_errors": {}, "definitions": {"work_of_separation_J_per_m2": "The energy to part the interface into two relaxed slabs, with the film still strained.", "shortest_distance_across_A": "The shortest distance between an atom of the substrate and one of the film.", "contact_potential_eV": "The film's work function less the substrate's, on the bare faces that join."}, "search": ["the learned potential PET-MAD, with D3's dispersion, relaxed 32 placings of 4 pairs of endings, and has a work of separation of 1.59 J/m² for this one", "BiTi₈O₇ ends, before relaxing and in one cell of its face, in BiTi₂O, O₂ at 2.0 Å, Ti₂O at 2.9 Å", "BaMoO₃ ends, before relaxing and in one cell of its face, in MoO₂, BaO at 2.0 Å"], "other_endings": ["in the same DFT with BiTi₈O₇ ending in O₂, Ti₂O at 0.9 Å, Ti at 1.4 Å, Ti at 3.0 Å, which ranks 0.55 J/m² behind: contact potential −1.05 eV and work of separation 1.14 J/m², with a bare work function of 4.17 eV for BiTi₈O₇ and Mo–O nearest across (its joined cell's furthest atom, of O, moved 0.33 Å)", "in the same DFT with BiTi₈O₇ ending in O₂, Ti₂O at 0.9 Å, Ti at 1.4 Å, Ti at 3.0 Å and BaMoO₃ ending in BaO, MoO₂ at 2.0 Å, which ranks 0.61 J/m² behind: contact potential −2.42 eV and work of separation 1.07 J/m², with a bare work function of 4.17 eV for BiTi₈O₇, a bare work function of 1.75 eV for BaMoO₃ and Ba–O nearest across (its joined cell's furthest atom, of O, moved 0.15 Å)"], "bonding": "shortest distance across 1.95 Å (O–Ti, the film's atom first); contacts within 1.17 times their covalent radii and 0.7 Å of both atoms' shortest: O–Ti 5.3 per nm² at 1.95–2.09 Å, Mo–Ti 5.3 per nm² at 2.45–2.79 Å, Mo–Bi 5.3 per nm² at 2.88–3.26 Å", "structure": {"cell_A": [[0.0, 7.797, 0.0], [-12.049, 0.0, 0.0], [0.0, 0.0, 40.32]], "symbols": "O O Ti Ti O Ti Ti O Ti Ti O O Bi Ti Ti O O O Ti Ti O Ti Ti O Ti Ti O O Bi Ti Ti O O O Ti Ti O Ti Ti O Ti Ti O O Bi Ti Ti O O O Ti Ti O Ti Ti O Ti Ti O O Bi Ti Ti O O O Ti Ti O Ti Ti O Ti Ti O O Bi Ti Ti O O O Ti Ti O Ti Ti O Ti Ti O O Bi Ti Ti O O O Ti Ti O Ti Ti O Ti Ti O O Bi Ti Ti O O O Ti Ti O Ti Ti O Ti Ti O O Bi Ti Ti O Ba O Mo O O Ba O Mo O O Ba O Mo O O Ba O Mo O O Ba O Mo O O Ba O Mo O O Ba O Mo O O Ba O Mo O O Ba O Mo O O Ba O Mo O O Ba O Mo O O Ba O Mo O O Ba O Mo O O Ba O Mo O O Ba O Mo O O Ba O Mo O O Ba O Mo O O Ba O Mo O O", "substrate_atoms": 128, "positions_from_the_learned_potential_A": [[-7.53, 5.39, 6.52], [-7.53, 2.41, 6.52], [-9.03, 6.32, 7.33], [-9.03, 1.49, 7.33], [-7.53, 0.01, 7.43], [-7.53, 3.9, 7.73], [-7.53, 0.0, 9.42], [-7.53, 3.91, 9.77], [-9.03, 5.33, 9.88], [-9.03, 2.48, 9.88], [-7.53, 6.39, 10.78], [-7.53, 1.42, 10.78], [-9.04, 3.9, 12.79], [-7.53, 1.37, 12.79], [-7.53, 6.43, 12.79], [-9.04, 7.8, 12.79], [-7.53, 1.37, 14.8], [-7.53, 6.42, 14.8], [-9.04, 2.47, 15.65], [-9.04, 5.33, 15.65], [-7.53, 3.9, 15.75], [-7.53, 7.8, 16.21], [-7.53, 3.92, 17.81], [-7.54, 0.01, 18.16], [-9.04, 1.47, 18.28], [-9.02, 6.35, 18.33], [-7.54, 2.5, 19.19], [-7.55, 5.3, 19.24], [-9.05, 0.03, 20.95], [-7.54, 5.38, 21.43], [-7.36, 2.54, 21.3], [-9.03, 3.74, 21.39], [-4.51, 5.39, 6.52], [-4.52, 2.41, 6.52], [-6.02, 6.32, 7.33], [-6.02, 1.49, 7.33], [-4.52, 0.01, 7.43], [-4.52, 3.9, 7.73], [-4.52, 0.0, 9.42], [-4.52, 3.91, 9.77], [-6.02, 5.33, 9.88], [-6.02, 2.48, 9.88], [-4.51, 6.39, 10.78], [-4.51, 1.42, 10.78], [-6.02, 3.9, 12.79], [-4.52, 1.37, 12.79], [-4.52, 6.43, 12.79], [-6.02, 7.8, 12.79], [-4.52, 1.37, 14.8], [-4.52, 6.42, 14.8], [-6.02, 2.47, 15.65], [-6.02, 5.33, 15.65], [-4.52, 3.9, 15.75], [-4.52, 7.8, 16.21], [-4.53, 3.95, 17.76], [-4.53, 0.01, 18.15], [-6.04, 1.46, 18.26], [-6.04, 6.35, 18.35], [-4.55, 2.53, 19.08], [-4.52, 5.31, 19.2], [-6.0, 0.01, 20.98], [-4.6, 5.14, 21.32], [-4.42, 2.49, 21.05], [-6.07, 3.97, 21.04], [-1.5, 5.39, 6.52], [-1.5, 2.41, 6.52], [-3.01, 6.32, 7.33], [-3.01, 1.49, 7.33], [-1.5, 0.01, 7.43], [-1.5, 3.9, 7.73], [-1.51, 0.0, 9.42], [-1.5, 3.91, 9.77], [-3.01, 5.33, 9.88], [-3.01, 2.48, 9.88], [-1.5, 6.39, 10.78], [-1.5, 1.42, 10.78], [-3.01, 3.9, 12.79], [-1.51, 1.37, 12.79], [-1.51, 6.43, 12.79], [-3.01, 7.8, 12.79], [-1.51, 1.37, 14.8], [-1.51, 6.42, 14.8], [-3.01, 2.47, 15.65], [-3.01, 5.33, 15.65], [-1.51, 3.9, 15.75], [-1.51, 7.8, 16.21], [-1.5, 3.97, 17.74], [-1.5, 0.0, 18.14], [-3.02, 1.44, 18.25], [-3.01, 6.37, 18.33], [-1.48, 2.52, 18.98], [-1.51, 5.31, 19.19], [-3.0, 7.77, 21.04], [-1.46, 5.1, 21.33], [-1.52, 2.5, 20.96], [-3.03, 3.92, 21.12], [-10.54, 5.39, 6.52], [-10.54, 2.41, 6.52], [-12.04, 6.32, 7.33], [-12.05, 1.49, 7.33], [-10.54, 0.01, 7.43], [-10.54, 3.9, 7.73], [-10.54, 0.0, 9.42], [-10.54, 3.91, 9.77], [-12.04, 5.33, 9.88], [-12.04, 2.48, 9.88], [-10.54, 6.39, 10.78], [-10.54, 1.42, 10.78], [0.0, 3.9, 12.79], [-10.54, 1.37, 12.79], [-10.54, 6.43, 12.79], [0.0, 7.8, 12.79], [-10.54, 1.37, 14.8], [-10.54, 6.42, 14.8], [0.0, 2.47, 15.65], [0.0, 5.33, 15.65], [-10.54, 3.9, 15.75], [-10.54, 7.8, 16.21], [-10.53, 3.9, 17.79], [-10.53, 7.8, 18.16], [-12.02, 1.44, 18.25], [-12.04, 6.35, 18.34], [-10.55, 2.49, 19.18], [-10.48, 5.27, 19.21], [-0.03, 7.75, 21.0], [-10.42, 5.24, 21.22], [-10.75, 2.47, 21.34], [-11.98, 3.97, 21.04], [-7.22, 0.68, 33.75], [-5.22, 2.63, 33.8], [-5.22, 2.63, 31.75], [-5.21, 0.68, 31.77], [-7.22, 2.63, 31.78], [-7.23, 0.68, 29.7], [-5.22, 2.63, 29.69], [-5.22, 2.64, 27.67], [-5.22, 0.68, 27.64], [-7.23, 2.63, 27.65], [-7.25, 0.69, 25.57], [-5.19, 2.71, 25.66], [-5.17, 2.61, 23.51], [-5.27, 0.69, 23.78], [-7.16, 2.72, 23.36], [-3.21, 0.68, 33.75], [-1.2, 2.63, 33.8], [-1.2, 2.63, 31.75], [-1.2, 0.68, 31.77], [-3.21, 2.63, 31.78], [-3.21, 0.68, 29.7], [-1.2, 2.63, 29.69], [-1.2, 2.64, 27.68], [-1.2, 0.68, 27.66], [-3.21, 2.64, 27.7], [-3.21, 0.71, 25.61], [-1.2, 2.72, 25.76], [-1.23, 2.61, 23.34], [-1.18, 0.74, 23.78], [-3.21, 2.56, 23.51], [-11.24, 0.68, 33.75], [-9.23, 2.63, 33.8], [-9.23, 2.63, 31.75], [-9.23, 0.68, 31.77], [-11.24, 2.63, 31.78], [-11.25, 0.68, 29.7], [-9.23, 2.63, 29.69], [-9.23, 2.63, 27.66], [-9.23, 0.68, 27.67], [-11.24, 2.64, 27.68], [-11.21, 0.74, 25.55], [-9.23, 2.62, 25.59], [-9.19, 2.73, 23.41], [-9.16, 0.72, 23.71], [-11.24, 2.62, 23.34], [-7.22, 4.58, 33.75], [-5.22, 6.53, 33.8], [-5.22, 6.53, 31.75], [-5.21, 4.58, 31.77], [-7.22, 6.53, 31.78], [-7.23, 4.58, 29.7], [-5.22, 6.53, 29.69], [-5.22, 6.52, 27.65], [-5.22, 4.58, 27.7], [-7.23, 6.53, 27.66], [-7.24, 4.58, 25.53], [-5.27, 6.43, 25.62], [-5.2, 6.59, 23.5], [-5.02, 4.6, 23.38], [-7.26, 6.25, 23.34], [-3.21, 4.58, 33.75], [-1.2, 6.53, 33.8], [-1.2, 6.53, 31.75], [-1.2, 4.58, 31.77], [-3.21, 6.53, 31.78], [-3.21, 4.58, 29.7], [-1.2, 6.53, 29.69], [-1.2, 6.52, 27.67], [-1.2, 4.59, 27.72], [-3.21, 6.53, 27.65], [-3.2, 4.59, 25.52], [-1.19, 6.45, 25.63], [-1.21, 6.64, 23.57], [-1.27, 4.62, 23.35], [-3.2, 6.61, 23.72], [-11.24, 4.58, 33.75], [-9.23, 6.53, 33.8], [-9.23, 6.53, 31.75], [-9.23, 4.58, 31.77], [-11.24, 6.53, 31.78], [-11.25, 4.58, 29.7], [-9.23, 6.53, 29.69], [-9.24, 6.53, 27.66], [-9.23, 4.58, 27.65], [-11.24, 6.53, 27.65], [-11.27, 4.56, 25.53], [-9.21, 6.53, 25.63], [-9.28, 6.58, 23.5], [-9.36, 4.62, 23.69], [-11.27, 6.55, 23.61]], "relaxed_positions_A": [[-7.53, 5.39, 6.52], [-7.53, 2.41, 6.52], [-9.03, 6.32, 7.33], [-9.03, 1.49, 7.33], [-7.53, 0.01, 7.43], [-7.53, 3.9, 7.73], [-7.53, 0.0, 9.42], [-7.53, 3.91, 9.77], [-9.03, 5.33, 9.88], [-9.03, 2.48, 9.88], [-7.53, 6.39, 10.78], [-7.53, 1.42, 10.78], [-9.04, 3.9, 12.79], [-7.53, 1.37, 12.79], [-7.53, 6.43, 12.79], [-9.04, 7.8, 12.79], [-7.53, 1.37, 14.8], [-7.53, 6.42, 14.8], [-9.04, 2.47, 15.65], [-9.04, 5.33, 15.65], [-7.53, 3.9, 15.75], [-7.53, 7.8, 16.21], [-7.53, 3.92, 17.79], [-7.54, 0.02, 18.18], [-9.05, 1.48, 18.31], [-9.01, 6.39, 18.3], [-7.54, 2.5, 19.17], [-7.52, 5.34, 19.16], [-9.05, 0.13, 21.05], [-7.43, 5.49, 21.45], [-7.51, 2.59, 21.39], [-8.9, 3.96, 21.1], [-4.51, 5.39, 6.52], [-4.52, 2.41, 6.52], [-6.02, 6.32, 7.33], [-6.02, 1.49, 7.33], [-4.52, 0.01, 7.43], [-4.52, 3.9, 7.73], [-4.52, 0.0, 9.42], [-4.52, 3.91, 9.77], [-6.02, 5.33, 9.88], [-6.02, 2.48, 9.88], [-4.51, 6.39, 10.78], [-4.51, 1.42, 10.78], [-6.02, 3.9, 12.79], [-4.52, 1.37, 12.79], [-4.52, 6.43, 12.79], [-6.02, 7.8, 12.79], [-4.52, 1.37, 14.8], [-4.52, 6.42, 14.8], [-6.02, 2.47, 15.65], [-6.02, 5.33, 15.65], [-4.52, 3.9, 15.75], [-4.52, 7.8, 16.21], [-4.53, 3.94, 17.74], [-4.5, 0.0, 18.17], [-6.05, 1.45, 18.24], [-6.02, 6.36, 18.32], [-4.54, 2.51, 19.02], [-4.53, 5.29, 19.18], [-6.02, 0.03, 20.97], [-4.61, 5.1, 21.39], [-4.65, 2.44, 21.0], [-6.13, 3.99, 21.02], [-1.5, 5.39, 6.52], [-1.5, 2.41, 6.52], [-3.01, 6.32, 7.33], [-3.01, 1.49, 7.33], [-1.5, 0.01, 7.43], [-1.5, 3.9, 7.73], [-1.51, 0.0, 9.42], [-1.5, 3.91, 9.77], [-3.01, 5.33, 9.88], [-3.01, 2.48, 9.88], [-1.5, 6.39, 10.78], [-1.5, 1.42, 10.78], [-3.01, 3.9, 12.79], [-1.51, 1.37, 12.79], [-1.51, 6.43, 12.79], [-3.01, 7.8, 12.79], [-1.51, 1.37, 14.8], [-1.51, 6.42, 14.8], [-3.01, 2.47, 15.65], [-3.01, 5.33, 15.65], [-1.51, 3.9, 15.75], [-1.51, 7.8, 16.21], [-1.49, 3.92, 17.77], [-1.51, -0.01, 18.18], [-3.01, 1.42, 18.24], [-2.99, 6.34, 18.36], [-1.51, 2.5, 19.15], [-1.47, 5.26, 19.21], [-3.02, 7.54, 21.21], [-1.41, 4.84, 21.55], [-1.93, 2.28, 21.07], [-3.11, 3.86, 21.12], [-10.54, 5.39, 6.52], [-10.54, 2.41, 6.52], [-12.04, 6.32, 7.33], [-12.05, 1.49, 7.33], [-10.54, 0.01, 7.43], [-10.54, 3.9, 7.73], [-10.54, 0.0, 9.42], [-10.54, 3.91, 9.77], [-12.04, 5.33, 9.88], [-12.04, 2.48, 9.88], [-10.54, 6.39, 10.78], [-10.54, 1.42, 10.78], [0.0, 3.9, 12.79], [-10.54, 1.37, 12.79], [-10.54, 6.43, 12.79], [0.0, 7.8, 12.79], [-10.54, 1.37, 14.8], [-10.54, 6.42, 14.8], [0.0, 2.47, 15.65], [0.0, 5.33, 15.65], [-10.54, 3.9, 15.75], [-10.54, 7.8, 16.21], [-10.54, 3.89, 17.78], [-10.54, 7.81, 18.18], [-12.05, 1.44, 18.32], [-12.05, 6.36, 18.34], [-10.58, 2.51, 19.22], [-10.47, 5.32, 19.14], [-0.03, 7.75, 21.08], [-10.15, 5.38, 21.11], [-10.8, 2.58, 21.48], [-11.67, 4.28, 21.29], [-7.24, 0.64, 33.86], [-5.23, 2.59, 33.91], [-5.23, 2.59, 31.87], [-5.23, 0.64, 31.88], [-7.24, 2.59, 31.89], [-7.24, 0.64, 29.81], [-5.23, 2.59, 29.8], [-5.23, 2.6, 27.81], [-5.24, 0.64, 27.79], [-7.24, 2.59, 27.8], [-7.23, 0.64, 25.67], [-5.22, 2.66, 25.9], [-5.15, 2.55, 23.39], [-5.31, 0.68, 23.85], [-7.19, 2.7, 23.38], [-3.22, 0.64, 33.86], [-1.22, 2.59, 33.91], [-1.22, 2.59, 31.87], [-1.21, 0.64, 31.88], [-3.22, 2.59, 31.89], [-3.23, 0.64, 29.81], [-1.22, 2.59, 29.8], [-1.22, 2.6, 27.8], [-1.22, 0.64, 27.78], [-3.23, 2.6, 27.83], [-3.25, 0.69, 25.69], [-1.24, 2.67, 25.89], [-1.19, 2.57, 23.42], [-1.18, 0.73, 23.95], [-3.18, 2.51, 23.45], [-11.25, 0.64, 33.86], [-9.25, 2.59, 33.91], [-9.25, 2.59, 31.87], [-9.24, 0.64, 31.88], [-11.26, 2.59, 31.89], [-11.26, 0.64, 29.81], [-9.25, 2.59, 29.8], [-9.25, 2.59, 27.8], [-9.25, 0.64, 27.79], [-11.26, 2.6, 27.8], [-11.23, 0.67, 25.69], [-9.23, 2.62, 25.81], [-9.22, 2.59, 23.57], [-9.18, 0.66, 23.82], [-11.24, 2.54, 23.45], [-7.24, 4.54, 33.86], [-5.23, 6.49, 33.91], [-5.23, 6.49, 31.87], [-5.23, 4.54, 31.88], [-7.24, 6.49, 31.89], [-7.24, 4.54, 29.81], [-5.23, 6.49, 29.8], [-5.24, 6.48, 27.78], [-5.23, 4.54, 27.84], [-7.24, 6.48, 27.8], [-7.22, 4.52, 25.58], [-5.3, 6.41, 25.8], [-5.17, 6.55, 23.46], [-5.01, 4.56, 23.38], [-7.26, 6.21, 23.35], [-3.22, 4.54, 33.86], [-1.22, 6.49, 33.91], [-1.22, 6.49, 31.87], [-1.21, 4.54, 31.88], [-3.22, 6.49, 31.89], [-3.23, 4.54, 29.81], [-1.22, 6.49, 29.8], [-1.22, 6.49, 27.78], [-1.22, 4.55, 27.83], [-3.23, 6.49, 27.77], [-3.23, 4.54, 25.61], [-1.21, 6.42, 25.77], [-1.21, 6.62, 23.63], [-1.28, 4.57, 23.48], [-3.24, 6.58, 23.89], [-11.25, 4.54, 33.86], [-9.25, 6.49, 33.91], [-9.25, 6.49, 31.87], [-9.24, 4.54, 31.88], [-11.26, 6.49, 31.89], [-11.26, 4.54, 29.81], [-9.25, 6.49, 29.8], [-9.25, 6.48, 27.78], [-9.25, 4.54, 27.81], [-11.25, 6.49, 27.77], [-11.27, 4.53, 25.63], [-9.22, 6.43, 25.78], [-9.31, 6.49, 23.53], [-9.35, 4.5, 23.61], [-11.29, 6.54, 23.77]], "largest_force_eV_per_A": 0.403}, "notes_on_the_results": {"warnings": ["Relaxation hadn't settled in the joined cell (0.40 eV/Å)."]}, "run_times": ["structure search with the learned potential PET-MAD and D3 (218 atoms): 480 s on 16 vCPUs (AMD EPYC).", "r²SCAN+rVV10 relaxation of a slab in our DFT code, 7 runs (90 to 218 atoms): 327 to 6,970 s each on 16 vCPUs (AMD EPYC, Intel Xeon).", "r²SCAN+rVV10 single point of a slab in our DFT code, 2 runs (218 atoms): 1,159 to 1,943 s each on 60 vCPUs (AMD EPYC, Intel Xeon).", "r²SCAN+rVV10 relaxation of a slab in our DFT code, 3 runs (128 to 218 atoms): 154 to 1,200 s each on 16 vCPUs (AMD EPYC, Intel Xeon).", "r²SCAN+rVV10 single point of a slab in our DFT code, 2 runs (128 atoms): 74 to 252 s each on 16 vCPUs (AMD EPYC).", "r²SCAN+rVV10 single point of a slab in our DFT code, 2 runs (90 atoms): 203 to 435 s each on 16 vCPUs (AMD EPYC, Intel Xeon).", "r²SCAN+rVV10 single point of a slab in our DFT code (218 atoms): 276 s on 60 vCPUs (Intel Xeon)."]}